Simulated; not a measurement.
{"formula": "K2Pb(OH)6", "space_group": "R-3", "property": "Bader charges", "method": {"name": "r²SCAN, with Bader's analysis of the density", "program": "our DFT code", "known_error": "In our tests on over 100 crystals, our DFT code's and VASP's mean charges of an element differed by 0.01 e in the median, and by about 0.3 e at most, in perchlorates, where our DFT code's match a calculation with all the electrons."}, "notes": ["A Bader charge is not an oxidation state: in a salt it's usually smaller, and in an alloy it also counts how the atoms share the space.", "Our own script averages the atoms' charges, and gives any maximum of the density on a bond between two like atoms of a non-metal or metalloid to those atoms.", "The values leave out spin–orbit coupling.", "The remaining notes are on the crystal's structure and ground state.", "The gap in r²SCAN is typically 20 to 30% too narrow, by our tests."], "values": {"mean_charges_e": {"K": 0.87, "Pb": 2.17, "O": -1.24, "H": 0.59}, "mean_basin_volumes_Å3": {"K": 19.0, "Pb": 13.9, "O": 16.7, "H": 1.9}}, "structure": {"cell": {"a": 6.641, "c": 12.839}, "sites": [["K", "6c", 0, 0, 0.2875], ["Pb", "3a", 0, 0, 0], ["O", "18f", 0.0293, 0.4472, 0.762], ["H", "18f", 0.0018, 0.449, 0.1953]], "relaxed_in": "r²SCAN", "starting_structure": "a calculated one from the Materials Project"}, "ground_state": {"method": "r²SCAN", "program": "our DFT code", "energy_above_hull_meV_per_atom": 0, "magnetic_order": "none"}, "run_times": {"this_property": ["Our DFT code, r²SCAN single point with Bader charges (15 atoms, 7×7×7 k-mesh): 16 s on 4 vCPUs (AMD EPYC)."]}}